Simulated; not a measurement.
{"formula": "Ac5U2S12", "space_group": "C2/m", "property": "relaxed structure and formation energy", "method": {"name": "r²SCAN+rVV10", "program": "dft", "known_error": "On compounds of Pa to Cm in our tests, with or without rVV10, it missed over 50 measured formation enthalpies by 0.07 to 0.08 eV per atom and 147 volumes by 2.2% on average."}, "notes": ["A learned potential took the relaxation's first steps, and DFT finished it. No distortion of lower symmetry was looked for, except any that an order of spins or orbitals brings, so the crystal may be unstable against one.", "The values with spin–orbit coupling rest on a further run, with no atom moved and the spins started along c. All the others leave it out. With Pa to Cm we haven't tested the coupling's effect on the formation energy against measurement, and it can differ much between functionals and between programs.", "The hull is built from a list of measured and predicted phases of these elements, in the same method. Most of those were relaxed by a learned potential and then loosely by DFT, which in a few left the potential's cell as it was.", "In our tests the cohesive energies of Th to Cm missed by up to 1 eV per atom.", "A label such as Ac1 counts that element's sites, in the structure's order.", "The formation energy is relative to fcc Ac, α-U and orthorhombic S₈.", "Our list of phases has no other structure of this formula, so none was compared.", "A partly filled 5f shell has several states in r²SCAN, and a calculation can end in one that is up to 0.1 eV per atom above the lowest, with another gap and another ranking of the magnetic orders.", "The moments on uranium are the spins alone, without the orbital moment, which opposes the spin and is usually as large or larger. The real moments on uranium, and their order, may be quite different, or they may vanish.", "Actinium and uranium have no stable isotopes, so this crystal is radioactive.", "r²SCAN+rVV10 can give a metal moments that are too large, or that the real one lacks, and can choose the wrong order."], "caution": "Some of these results are doubtful; see the notes after them.", "values": {"formation_energy_eV_per_atom": -2.247, "energy_above_hull_meV_per_atom": 80, "cohesive_energy_eV_per_atom": 5.83, "band_gap_eV": 0.0, "states_at_fermi_level_per_eV_per_atom": 0.08, "unenhanced_sommerfeld_coefficient_mJ_per_K2_per_mol_of_atoms": 0.18, "density_g_per_cm3": 5.89, "volume_Å3_per_atom": 29.62, "magnetic_order": "antiferromagnetic", "kind_of_order_is_decided_in_this_method": false, "net_moment_μB_per_formula_unit": 0.0, "formation_energy_with_spin_orbit_eV_per_atom": -2.251, "band_gap_with_spin_orbit_eV": 0.0, "states_at_fermi_level_with_spin_orbit_per_eV_per_atom": 0.1, "dimensions_of_bonding": 3, "is_polar": false, "nearest_neighbours_Å": {"U–S": 2.6, "Ac–S": 2.93}, "neighbours": {"Ac1": "6 S (2 at 2.93 and 4 at 3.03 Å) [AcS₆ octahedron, angles 80 to 100°]", "Ac2 and Ac3": "7 S at 3.00 to 3.14 Å", "U": "6 S (2 at 2.60, 2 at 2.62 and 2 at 2.69 Å) [US₆ octahedron, angles 85 to 94°]", "S1": "2 U at 2.62 Å (95° apart) and 1 Ac at 2.93 Å", "S2": "2 U at 2.69 Å (92° apart) and 2 Ac at 3.05 and 3.14 Å", "S3": "4 Ac at 3.00 to 3.04 Å", "S4": "1 U at 2.60 Å and 3 Ac (1 at 3.01, 1 at 3.08 and 1 at 3.12 Å)"}, "shortest_distances_of_other_pairs_Å": {"U–U": 3.87}, "lowest_mixture_of_other_formulas": [{"formula": "Ac2US5", "space_group": "Pnma", "share_of_atoms": 0.842, "formation_energy_eV_per_atom": -2.349, "structure_is_by_analogy": true}, {"formula": "AcS2", "space_group": "Pnma", "share_of_atoms": 0.158, "formation_energy_eV_per_atom": -2.207, "structure_is_by_analogy": true}], "energy_above_that_mixture_meV_per_atom": 80}, "structure": {"cell": {"a": 16.184, "b": 7.759, "c": 9.393, "beta": 107.42}, "sites": [["Ac", "2a", 0, 0, 0], ["Ac", "4i", 0.2979, 0, 0.1384], ["Ac", "4i", 0.3092, 0, 0.6714], ["U", "4h", 0, 0.2493, 0.5], ["S", "4i", 0.0001, 0, 0.3125], ["S", "4i", 0.498, 0, 0.3007], ["S", "8j", 0.15, 0.2512, 0.07], ["S", "8j", 0.1683, 0.2665, 0.5843]], "relaxed_in": "r²SCAN+rVV10", "before_relaxation": {"source": "a calculated one from the Alexandria database", "space_group": "C2/m", "cell": {"a": 16.23, "b": 7.741, "c": 9.488, "beta": 107.43}, "sites": [["Ac", "2a", 0, 0, 0], ["Ac", "4i", 0.2988, 0, 0.1389], ["Ac", "4i", 0.3097, 0, 0.6716], ["U", "4h", 0, 0.2486, 0.5], ["S", "4i", 0, 0, 0.3114], ["S", "4i", 0.4982, 0, 0.3026], ["S", "8j", 0.151, 0.2511, 0.0712], ["S", "8j", 0.1681, 0.2668, 0.584]]}}, "notes_on_the_results": {"notes": ["The states at the Fermi level are averaged over about 0.1 eV. Its bands overlap so little that this average may be what gives it most of them, so they and the Sommerfeld coefficient are only rough.", "Through its 6 S, Ac1 shares edges with 2 Ac, and corners with 8 Ac (Ac–S–Ac 124 to 129°) and 4 U. Through its 7 S, Ac2 shares edges with 7 Ac and 2 U, and corners with 3 Ac. Through its 7 S, Ac3 shares edges with 6 Ac and 2 U, and corners with 3 Ac and 2 U. Through its 6 S, U shares edges with 4 Ac and 2 U, and corners with 4 Ac.", "The magnetic order is undecided, since the lowest states are too close to rank with confidence.", "Any gap is under 0.05 eV, as the valence and conduction bands touch or nearly do. They are at most 0.02 eV apart. r²SCAN puts the filled 5f levels of uranium too high and the empty ones too low, which can close a gap.", "With spin–orbit coupling any gap is at most 0.02 eV.", "Its bands, in r²SCAN+rVV10, touch or overlap only slightly, and that functional can close a real gap."]}, "run_times": {"relaxation_and_ground_state": ["The learned potential PET-OMat, first guess at the structure, which DFT may not use (19 atoms): 9 s on 4 vCPUs (AMD EPYC).", "r²SCAN+rVV10 single point, 21 runs: from 17 s (19 atoms, 60 k-points, light settings) to 6.2 min (38 atoms, 96 k-points, spin-polarised) on 16 vCPUs, summing to 44 min.", "r²SCAN+rVV10 relaxation, 2 runs (19 atoms, spin-polarised): 3.3 min (72 k-points, 2 steps) and 4.4 min (36 k-points, 8 steps) on 16 vCPUs (Intel Xeon).", "r²SCAN+rVV10 single point with band energies, 2 runs (38 atoms, 96 k-points, spin-polarised): 3.3 min (bands at 33 k-points) and 11 min (bands at 102 k-points) on 16 vCPUs.", "r²SCAN+rVV10 single point with density of states (38 atoms, 18 k-points, 144-point k-mesh for the density of states, spin-polarised): 2.8 min on 16 vCPUs (Intel Xeon).", "r²SCAN+rVV10+SOC single point with density of states (38 atoms, 18 k-points, 144-point k-mesh for the density of states): 94 min on 16 vCPUs (Intel Xeon).", "r²SCAN+rVV10+SOC single point with band energies (38 atoms, 18 k-points, bands at 12 k-points): 65 min on 16 vCPUs (Intel Xeon).", "Together these used 61 vCPU-hours."]}}